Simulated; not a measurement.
{"formula": "Co5Si", "space_group": "Cmmm", "property": "plasma frequency and Fermi velocity", "method": {"name": "r²SCAN", "program": "The DFT code and BoltzTraP2 26.3.1", "known_error": "In our tests on 28 metals, its plasma frequencies missed the measured ones by 13% in the median and were mostly too high, most of all in the magnets Fe and FeSn, at 1.7 and 2.6 times the measured."}, "notes": ["BoltzTraP2 interpolated the bands from 1326 irreducible k-points. The sums over the Fermi surface are at 300 K, without spin–orbit coupling. The plasma frequency is Drude's, unscreened. All electrons are taken to have one mean free path λ, which isn't calculated. Correlations that make electrons heavier are left out.", "These are the figures of the magnetic order that is given, and can change much with that order.", "The remaining notes are on the crystal's structure and ground state.", "r²SCAN puts the magnetic metals Cr, Fe and Co too low in energy beside many of their compounds, so one that has been made can seem unstable, most of all where that element is among its competing phases.", "r²SCAN can give a metal moments that are too large, or that the real one lacks, and can choose the wrong order."], "caution": "The crystal's structure or ground state is in some doubt; see the notes after the results.", "structure": {"cell": {"a": 2.793, "b": 11.865, "c": 3.928}, "sites": [["Co", "2a", 0, 0, 0], ["Co", "4i", 0, 0.3311, 0], ["Co", "4j", 0, 0.1619, 0.5], ["Si", "2c", 0.5, 0, 0.5]], "relaxed_in": "r²SCAN", "starting_structure": "a calculated one from the Alexandria database"}, "values": {"plasma_frequency_eV": 5.7, "rms_fermi_velocity_1e5_m_per_s": 4.4, "resistivity_times_mean_free_path_1e-16_ohm_m2": 7.89, "lowest_plasma_frequency_eV": 4.8, "highest_plasma_frequency_eV": 6.3, "resistivity_times_mean_free_path_along_best_axis_1e-16_ohm_m2": 6.22, "resistivity_times_mean_free_path_along_worst_axis_1e-16_ohm_m2": 14.8, "spin_polarisation_of_current_percent": 37}, "ground_state": {"method": "r²SCAN", "program": "dft", "energy_above_hull_meV_per_atom": 23, "magnetic_order": "ferromagnetic"}, "notes_on_the_results": {"notes": ["The plasma frequency is 6.30 eV along c, 5.90 along a and 4.80 along b, with a root mean square of 5.70.", "The resistivity times λ is 6.22 × 10⁻¹⁶ Ω m² along c, 6.57 along a and 14.8 along b, with a harmonic mean of 7.89.", "The mean plasma frequency is 4.71 eV for the majority spin and 3.21 eV for the minority spin, which add in squares. In these sums the two spins have 0.15 and 0.55 states per eV and atom, with root-mean-square velocities of 7.97 and 2.79 × 10⁵ m/s. With one relaxation time, the current's spin polarisation is 37%, in favour of the majority spin.", "The remaining notes are on the crystal's structure and ground state.", "The crystal's relaxation moved far from the starting structure.", "The crystal's relaxation began in space group Amm2 with 6 atoms in the primitive cell, and ended within 0.03 Å of the higher symmetry of space group Cmmm."]}, "run_times": {"this_property": ["r²SCAN single point with band energies, 6 runs (6 atoms, 1,512 k-points, spin-polarised): from 12 s (bands at 663 k-points) to 19 s (bands at 320 k-points) on 16 vCPUs (AMD EPYC), summing to 96 s.", "BoltzTraP2, band interpolation and Boltzmann transport, 3 runs (6 atoms): from 27 s (13 bands, 212 irreducible k-points) to 42 s (14 bands, 1,326 irreducible k-points) on 4 vCPUs (AMD EPYC), summing to 98 s.", "Together these used 32 vCPU-minutes."]}}